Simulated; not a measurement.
{"formula": "Ag15In4Al", "space_group": "P4/mmm", "property": "orbital make-up of the electronic states", "method": {"name": "r²SCAN, with Löwdin's projections of the states", "program": "our DFT code", "known_error": "In our tests on 61 crystals, our DFT code and VASP agreed within 0.05 eV on a centre and 1 point on a share nine times in ten, but another choice of orbitals often changes a share by 10 to 60% of itself, and typically moves a centre by 0.1 eV, or by 0.3 for an early metal's d and 0.7 for a metal's p."}, "notes": ["Our DFT code projects the states on free atoms' orbitals, made orthogonal by Löwdin's method, and our own script averages over energy, so counts and shares are approximate.", "A shell's centre is the mean energy of the middle 80% of its filled states, over all its element's atoms, and its marks are the means around their 10% and 90% points. Its count includes its share of the bonds, so a formally empty shell has one too.", "Energies are from the Fermi level, and states are counted down to −12 eV, or −17 for In 5s, In 5p and Al 3p. A shell may have gaps between its marks, so its centre is a mean and needn't be a level. Weight in a distant band can pull a mark far out, and the centre too.", "Densities of states are of both spins, and are converged to about 5%, except beside narrow peaks and in dips. Those at the Fermi level are averaged over about 0.1 eV, so beside a steep edge they take in its tail.", "The rest of the states lies in shells that aren't named, such as most elements' outer s, or in no orbital, as between the atoms. Most metals' empty p shells aren't projected on, so their neighbours' counts and shares take in part of that weight.", "These states are calculated without spin–orbit coupling, which would split In 5p."], "values": {"filled_shells": {"Ag 4d": {"electrons_per_atom": 9.8, "centre_eV": -5.15, "lower_mark_eV": -6.3, "upper_mark_eV": -3.9}, "In 5s": {"electrons_per_atom": 1.4, "centre_eV": -5.99, "lower_mark_eV": -8.4, "upper_mark_eV": -1.4}, "In 5p": {"electrons_per_atom": 2.6, "centre_eV": -3.38, "lower_mark_eV": -6.5, "upper_mark_eV": -0.5}, "Al 3p": {"electrons_per_atom": 2.6, "centre_eV": -3.47, "lower_mark_eV": -6.6, "upper_mark_eV": -0.4}}, "states_at_the_fermi_level_per_eV_per_atom": 0.26, "mean_states_per_eV_per_atom_in_ranges_from_the_fermi_level": {"−1.5 to 0 eV": 0.3, "−0.3 to 0 eV": 0.28, "0 to 0.3 eV": 0.29, "0 to 1.5 eV": 0.27}, "shares_at_the_fermi_level_percent": {"In 5p": 39, "Ag 4d": 12, "Al 3p": 10, "In 5s": 8, "the rest": 31}, "states_at_the_fermi_level_per_eV_per_atom_of_its_element": {"Ag 4d": 0.043, "In 5s": 0.1, "In 5p": 0.51, "Al 3p": 0.54}}, "structure": {"cell": {"a": 4.159, "c": 20.814}, "sites": [["Ag", "1a", 0, 0, 0], ["Ag", "2e", 0, 0.5, 0.5], ["Ag", "2g", 0, 0, 0.1951], ["Ag", "2g", 0, 0, 0.3984], ["Ag", "4i", 0, 0.5, 0.0934], ["Ag", "4i", 0, 0.5, 0.2967], ["In", "2h", 0.5, 0.5, 0.1952], ["In", "2h", 0.5, 0.5, 0.3983], ["Al", "1c", 0.5, 0.5, 0]], "relaxed_in": "r²SCAN", "starting_structure": "a calculated one from the Alexandria database"}, "ground_state": {"method": "r²SCAN", "program": "our DFT code", "energy_above_hull_meV_per_atom": 20, "magnetic_order": "none"}, "notes_on_the_results": {"notes": ["Within 1.5 eV of the Fermi level the density of states, per eV and atom and averaged over about 0.1 eV, is highest (0.32) at −1.40 eV. Within 1.5 eV of the Fermi level it is lowest (0.24) at +1.20 eV."]}, "run_times": {"this_property": ["Our DFT code, r²SCAN single point with density of states (20 atoms, 243 k-points, 1,024-point k-mesh for the density of states): 1.9 min on 16 vCPUs (Intel Xeon)."]}}